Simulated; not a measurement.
{"material": "amorphous Ta₅₆Ti₃₇Nb₇ oxide", "family": "amorphous high-κ oxides", "design": {"base": "Ta", "second": "Nb", "second_percent": 7, "third": "Ti", "third_percent": 37, "fourth": null, "fourth_percent": 0, "nitrogen": 0}, "nominal_atomic_percent": {"Nb": 2.11, "O": 69.83, "Ta": 16.89, "Ti": 11.16}, "method": "The learned potential PET-MAD-S 1.6 cooled 6 melts of about 98 atoms (starting temperature 3600 to 4500 K) at 79 to 99 K/ps, with its pressure corrected to DFT's, to 45% of their starting temperature, and then to 300 K in a few ps. r²SCAN+rVV10 then relaxed each glass's atoms and volume at 0 K. Springs kept the hot anions from pairing. So fast a quench leaves more disorder than a real glass has, and the composition may really crystallise or unmix. VASP then calculated the cells in r²SCAN+rVV10 at one k-point, without spin. A cell counts as relaxed if no force is over 0.15 eV/Å. A learned potential proposes how the ions follow a strain or a field, and directions in which it slides are pinned. That can leave one cell's modulus a fifth too high. The moduli are Voigt's averages, an upper bound. Neighbours are counted within 1.32 times the cation's usual distance to its three nearest anions, and their means are over the cations. The mean bond length averages each kind of bond's median. The formation energy is from the elements' crystals and molecules, whose runs had their own cutoff and k-meshes, with no correction. The electrons' responses are plain r²SCAN's. The spectrum is of independent electrons on a finer mesh, with the empty bands raised by HSE06's shift. Tauc's line is fitted where α is 30,000 to 200,000 per cm, and no gap is given where it ends well below the cells' lowest transitions. The index is at 633 nm, from ε∞ in a finite field, with that spectrum's dispersion.", "check_against_measurements": {"summary": "Against measurements on dense films and bulk glasses of oxides and oxynitrides, this method's mean error, and its root-mean-square error in a change, were: density 1% low and 5% (45 cases); Young's modulus 18% low and 21% (29 cases); index 1% high and 3% (34 cases); dielectric constant κ 3% low and 37% (76 cases); Tauc gap 13% low and 23% (31 cases, and 1 with no value). Over amorphous materials of all sorts, they were 1% high and 2% for 50 bond lengths, and 1% high and 13% for 53 coordination numbers. No formation energy or thermal conductivity was compared.", "properties": {"density": {"bar": "met", "least_change_taken_as_resolved": "12%"}, "Young's modulus": {"bar": "missed, with an error in a change of 21% (23% among films), against a bar of 11% and 64% for predicting no change", "least_change_taken_as_resolved": "26%"}, "refractive index": {"bar": "missed, with an error in a change of 4.1% among films, against a bar of 3.5% and 19% for predicting no change", "least_change_taken_as_resolved": "7%"}, "dielectric constant κ": {"bar": "missed, with an error in a change of 37% (45% among films), against a bar of 15% and 90% for predicting no change", "least_change_taken_as_resolved": "57%"}, "Tauc gap": {"bar": "missed, with an error in a change of 23%, against a bar of 9% and 39% for predicting no change", "least_change_taken_as_resolved": "26%"}, "mean bond length": {"bar": "missed, with an error in a change of 2.7% among films, against a bar of 2% and 22% for predicting no change", "least_change_taken_as_resolved": "4%"}, "mean coordination number": {"bar": "missed, with an error in a change of 13% (15% among films), against a bar of 10% and 69% for predicting no change", "least_change_taken_as_resolved": "17%"}}}, "density_g_per_cm3": {"mean": 6.203, "standard_error": 0.029, "cells": 6}, "youngs_modulus_gpa": {"mean": 95.351, "standard_error": 3.666, "cells": 6}, "refractive_index": {"mean": 2.21, "standard_error": 0.01, "cells": 4}, "static_dielectric_constant": {"mean": 22.419, "standard_error": 0.845, "cells": 4}, "tauc_gap_ev": {"mean": 4.286, "standard_error": 0.028, "cells": 4}, "mean_coordination": {"mean": 5.607, "standard_error": 0.03, "cells": 6}, "mean_bond_length_angstrom": {"mean": 1.947, "standard_error": 0.004, "cells": 6}, "formation_energy_ev_per_atom": {"mean": -3.09, "standard_error": 0.007, "cells": 6}, "reuss_lower_bound_on_youngs_modulus_gpa": 87.727, "neighbours": {"Nb": {"O": {"number": 5.5, "median_distance_angstrom": 1.941}}, "O": {"Nb": {"number": 0.16, "median_distance_angstrom": 1.941}, "Ta": {"number": 1.4, "median_distance_angstrom": 1.966}, "Ti": {"number": 0.862, "median_distance_angstrom": 1.915}}, "Ta": {"O": {"number": 5.77, "median_distance_angstrom": 1.966}}, "Ti": {"O": {"number": 5.379, "median_distance_angstrom": 1.915}}}, "spectrum": {"note": "Near and below the gap it includes the defect states that so fast a quench leaves.", "photon_energy_ev": [3.3, 3.8, 4.3, 4.8, 5.3, 5.8, 6.3, 6.8, 7.3], "epsilon_2": [0.0, 0.0, 0.078, 1.016, 3.345, 5.072, 5.826, 5.874, 5.618]}, "notes_on_the_results": {"remarks": ["HSE06's highest filled and lowest empty levels at Γ, which may be a defect's, lie 4.07, 4.39, 4.24, 4.38 eV apart in the cells. It puts the six levels on each side of the gap 1.15 eV further apart, on average, than r²SCAN does.", "Tauc's line is fitted to the cells' mean r²SCAN spectrum of independent electrons, raised by that much, where α is 30,000 to 200,000 cm⁻¹. α first reaches 10,000 cm⁻¹ at 4.45 eV and 100,000 cm⁻¹ at 4.85 eV.", "The cells' own indices are 2.237, 2.187, 2.208, 2.209, and those cells' mean density is 6.228 g/cm³."]}, "run_times": ["melt and quench on the learned potential PET-MAD-S 1.6 (with VASP's single points, to correct its pressure), 6 runs (96 to 103 atoms): 3,369 to 5,015 s each on 4 vCPUs (Intel Xeon).", "r²SCAN+rVV10 relaxation in VASP, 6 runs (96 to 103 atoms): 399 to 3,078 s each on 16 vCPUs (AMD EPYC, Intel Xeon).", "r²SCAN response to a field in VASP, 4 runs (96 to 103 atoms): 2,016 to 3,392 s each on 16 vCPUs (AMD EPYC).", "r²SCAN+rVV10 force constants in VASP, 4 runs (96 to 103 atoms): 586 to 1,023 s each on 16 vCPUs (AMD EPYC, Intel Xeon).", "r²SCAN+rVV10 elastic constants in VASP, 6 runs (96 to 103 atoms): 997 to 1,736 s each on 16 vCPUs (AMD EPYC).", "HSE06 levels in VASP, 4 runs (96 to 103 atoms): 179 to 369 s each on 16 vCPUs (AMD EPYC, Intel Xeon).", "r²SCAN optical spectrum in VASP, 4 runs (96 to 103 atoms): 664 to 1,033 s each on 16 vCPUs (AMD EPYC, Intel Xeon).", "r²SCAN response to a field in VASP (again, by damped steps, as the Born charges had missed their sum rule) (103 atoms): 5,090 s on 16 vCPUs (AMD EPYC)."]}